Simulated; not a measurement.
{"formula": "C16H19NO3S", "space_group": "P1", "property": "Bader charges", "method": {"name": "r²SCAN+rVV10, with Bader's analysis of the density", "program": "our DFT code", "known_error": "In our tests on over 100 crystals, our DFT code's and VASP's mean charges of an element differed by 0.01 e in the median, and by about 0.3 e at most, in perchlorates, where our DFT code's match a calculation with all the electrons."}, "notes": ["Sites are numbered by element in the order of the structure's list, and are given only where an element's atoms differ by 0.05 e or more.", "A Bader charge is not an oxidation state: in a salt it's usually smaller, and in an alloy it also counts how the atoms share the space.", "Our own script averages the atoms' charges, and gives any maximum of the density on a bond between two like atoms of a non-metal or metalloid to those atoms.", "The remaining notes are on the crystal's structure and ground state.", "In a crystal of molecules, the gap in r²SCAN+rVV10 was typically 35 to 45% narrower than by G₀W₀ in our tests."], "structure": {"cell": {"a": 7.362, "b": 7.896, "c": 12.734, "alpha": 99.73, "beta": 89.33, "gamma": 98.78}, "sites": [["C", "1a", 0, 0, 0], ["C", "1a", -0.0014, 0.1458, 0.1931], ["C", "1a", -0.0038, 0.4393, 0.46], ["C", "1a", 0.0211, 0.3009, 0.2767], ["C", "1a", 0.0282, 0.1682, 0.0785], ["C", "1a", 0.0398, 0.6013, 0.4301], ["C", "1a", 0.071, 0.4667, 0.2494], ["C", "1a", 0.0859, 0.5993, 0.7501], ["C", "1a", 0.0793, 0.6164, 0.3246], ["C", "1a", 0.1226, 0.7793, 0.8199], ["C", "1a", 0.1391, 0.8816, 0.015], ["C", "1a", 0.1622, 0.482, 0.8176], ["C", "1a", 0.1595, 0.5781, 0.931], ["C", "1a", 0.4305, 0.1274, 0.3627], ["C", "1a", 0.4825, -0.0141, 0.5434], ["C", "1a", 0.4893, 0.8371, 0.4668], ["C", "1a", 0.5128, 0.9746, 0.6521], ["C", "1a", 0.5202, 0.1295, 0.7356], ["C", "1a", 0.5215, 0.6824, 0.4953], ["C", "1a", 0.5432, 0.8154, 0.6784], ["C", "1a", 0.5472, 0.6694, 0.6016], ["C", "1a", 0.5462, 0.7908, 0.1271], ["C", "1a", 0.5532, 0.2727, 0.9306], ["C", "1a", 0.5622, 0.3487, 0.1192], ["C", "1a", 0.5746, 0.7104, 0.0126], ["C", "1a", 0.5843, 0.1206, 0.8462], ["C", "1a", 0.6199, 0.6734, 0.1959], ["C", "1a", 0.6811, 0.5234, 0.1166], ["C", "1a", 0.6779, 0.4417, 0.9199], ["C", "1a", 0.9317, 0.138, 0.5674], ["C", "1a", 0.9822, 0.8989, 0.8146], ["C", "1a", 0.9865, 0.2858, 0.3852], ["H", "1a", 0.0673, 0.2009, 0.5986], ["H", "1a", 0.0443, 0.7171, 0.4902], ["H", "1a", 0.0865, 0.3504, 0.8108], ["H", "1a", 0.1027, 0.4783, 0.1674], ["H", "1a", 0.1123, 0.7434, 0.3013], ["H", "1a", 0.1131, 0.8296, 0.0886], ["H", "1a", 0.1525, 0.5991, 0.6732], ["H", "1a", 0.1645, 0.2402, 0.0683], ["H", "1a", 0.2589, 0.8478, 0.8043], ["H", "1a", 0.2788, 0.9557, 0.0177], ["H", "1a", 0.3052, 0.4691, 0.7986], ["H", "1a", 0.3131, 0.0278, 0.3356], ["H", "1a", 0.3995, 0.7943, 0.1373], ["H", "1a", 0.409, 0.2942, 0.9301], ["H", "1a", 0.4172, 0.3678, 0.1211], ["H", "1a", 0.407, 0.2477, 0.3374], ["H", "1a", 0.47, 0.8417, 0.3835], ["H", "1a", 0.5202, 0.0016, 0.8731], ["H", "1a", 0.5127, 0.6208, 0.2468], ["H", "1a", 0.5257, 0.5702, 0.4334], ["H", "1a", 0.5587, 0.0901, 0.3292], ["H", "1a", 0.5619, 0.8051, 0.7612], ["H", "1a", 0.5676, 0.547, 0.6239], ["H", "1a", 0.5946, 0.2974, 0.1901], ["H", "1a", 0.6174, 0.9247, 0.1416], ["H", "1a", 0.6412, 0.4909, 0.8493], ["H", "1a", 0.7318, 0.1112, 0.8437], ["H", "1a", 0.7344, 0.7436, 0.2467], ["H", "1a", 0.8206, 0.417, 0.9146], ["H", "1a", 0.8254, 0.512, 0.1281], ["H", "1a", 0.8253, 0.2164, 0.5952], ["H", "1a", 0.8438, 0.8289, 0.8247], ["H", "1a", 0.8604, 0.9303, 0.0058], ["H", "1a", 0.8972, 0.0125, 0.5935], ["H", "1a", 0.9323, 0.2508, 0.0577], ["H", "1a", 0.9376, 0.5603, 0.7367], ["H", "1a", 0.9884, 0.9466, 0.7388], ["H", "1a", 0.9675, 0.4328, 0.5425], ["O", "1a", 0.0191, 0.0481, 0.896], ["O", "1a", 0.188, 0.5229, 0.0129], ["O", "1a", 0.4816, 0.2656, 0.7136], ["O", "1a", 0.5311, 0.762, 0.932], ["O", "1a", 0.5929, 0.2221, 0.0302], ["O", "1a", 0.9503, 1.0009, 0.2165], ["N", "1a", 0.1224, 0.7391, 0.927], ["N", "1a", 0.6588, 0.5702, 0.0126], ["S", "1a", 0.4445, 0.182, 0.5062], ["S", "1a", 0.9327, 0.0815, 0.424]], "relaxed_in": "r²SCAN+rVV10", "starting_structure": "a measured one from the Crystallography Open Database"}, "values": {"mean_charges_e": {"C": 0.23, "H": 0.05, "O": -1.19, "N": -1.3, "S": 0.19}, "charges_of_unlike_sites_e": {"C1": 0.51, "C2": 0.97, "C3": -0.01, "C4": -0.03, "C5": -0.03, "C6": -0.03, "C7": -0.07, "C8": 0.01, "C9": -0.03, "C10": 0.38, "C11": 0.36, "C12": -0.03, "C13": 1.52, "C14": -0.16, "C15": -0.19, "C16": 0.0, "C17": -0.03, "C18": 0.97, "C19": -0.03, "C20": -0.07, "C21": -0.03, "C22": -0.01, "C23": 0.5, "C24": 0.51, "C25": 1.52, "C26": -0.05, "C27": 0.0, "C28": 0.38, "C29": 0.36, "C30": -0.16, "C31": 0.5, "C32": -0.19, "H1": 0.07, "H2": 0.05, "H3": 0.05, "H4": 0.12, "H5": 0.06, "H6": 0.08, "H7": 0.03, "H8": 0.07, "H9": 0.02, "H10": 0.05, "H11": 0.09, "H12": 0.05, "H13": 0.05, "H14": 0.05, "H15": 0.02, "H16": 0.04, "H17": 0.06, "H18": 0.11, "H19": 0.0, "H20": 0.05, "H21": 0.06, "H22": 0.1, "H23": 0.08, "H24": 0.03, "H25": 0.05, "H26": 0.08, "H27": 0.07, "H28": 0.06, "H29": 0.03, "H30": 0.03, "H31": 0.05, "H32": 0.03, "H33": 0.04, "H34": 0.04, "H35": 0.08, "H36": 0.0, "H37": 0.02, "H38": 0.06, "O1": -1.1, "O2": -1.27, "O3": -1.19, "O4": -1.27, "O5": -1.11, "O6": -1.19}, "mean_basin_volumes_Å3": {"C": 9.1, "H": 6.5, "O": 16.0, "N": 10.8, "S": 24.8}}, "ground_state": {"method": "r²SCAN+rVV10", "program": "our DFT code", "energy_above_hull_meV_per_atom": 169, "magnetic_order": "none"}, "notes_on_the_results": {"notes": ["The basins leave out 2% of the cell, where the density is under 0.001 electrons per bohr³.", "The remaining notes are on the crystal's structure and ground state.", "Its volume ends 6% smaller than in the measured structure from which it began. The calculation leaves out thermal and zero-point expansion."]}, "run_times": {"this_property": ["Our DFT code, r²SCAN+rVV10 single point with Bader charges (80 atoms, 60 k-points): 2.3 min on 16 vCPUs (Intel Xeon)."]}}